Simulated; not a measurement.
{"formula": "CaSc3Ga4", "space_group": "P4/mmm", "property": "optical response and colour of a metal", "method": {"name": "r²SCAN", "program": "dft", "known_error": "In our tests on 21 metals, its reflectance near 633 nm missed the measured one by 4 percentage points in the median, but by 19 to 28 in copper, TiN and AuAl₂, and in an earlier test by 38 in VN."}, "notes": ["The spectrum is that of independent particles, without local fields or spin–orbit coupling. The free electrons' damping isn't calculated, but taken as 0.1 eV. The transitions between bands are smeared by 0.1 eV, and their lifetimes, which would smooth peaks and dips, are left out.", "A reflectance is a flat surface's at normal incidence, and the colour is that of its mirror reflection in daylight. They and ε are means over polarisations. The film is free-standing and has that mean ε, and the sunlight is AM1.5G. The sphere is far smaller than the wavelength, and a value for a range is a mean over photon energy.", "The lowest plasmon is taken as the first energy at which ε₁ rises through zero with an ε₂ under 2, or under 5 if that zero is sharp. The strongest peak of energy loss can lie far higher. Over 8 eV ε₁ often grazes zero, so the plasmon can be many eV wide, and another zero could have counted. Its energy hasn't been tested against measurement."], "structure": {"cell": {"a": 4.824, "c": 6.801}, "sites": [["Ca", "1a", 0, 0, 0], ["Sc", "1b", 0, 0, 0.5], ["Sc", "1c", 0.5, 0.5, 0], ["Sc", "1d", 0.5, 0.5, 0.5], ["Ga", "4i", 0, 0.5, 0.263]], "relaxed_in": "r²SCAN", "starting_structure": "a calculated one from the Alexandria database"}, "values": {"unscreened_plasma_energy_of_free_electrons_eV": 4.2, "least_unscreened_plasma_energy_over_polarisations_eV": 4.13, "polarisation_of_plasmon_and_onset": "none, as they are those of the mean ε", "lowest_plasmon_eV": 13.84, "interband_onset_eV": null, "reflectance_percent": {"450 nm": 60, "550 nm": 57, "633 nm": 55, "650 nm": 55}, "permittivity_at_633_nm": {"ε1": 2.9, "ε2": 25}, "interband_ε2": {"0.5 eV": 7.1, "0.75 eV": 14, "1 eV": 26, "1.25 eV": 31, "1.5 eV": 30, "2 eV": 24, "3 eV": 15, "5 eV": 8.2}, "colour_CIELAB": {"L*": 80, "a*": -1, "b*": -3, "C*": 3}, "sunlight_absorbed_by_an_opaque_piece_percent": 43, "daylight_through_a_10_nm_film_percent": 18, "width_of_hyperbolic_range_eV": 0.0, "absorption_of_a_small_sphere_in_water_um2_per_um3": {"400 to 700 nm": 13, "700 to 1350 nm": 4.2}, "mean_interband_ε2_from_800_to_2500_nm": 23}, "ground_state": {"method": "r²SCAN", "program": "dft", "energy_above_hull_meV_per_atom": 84, "magnetic_order": "none"}, "notes_on_the_results": {"notes": ["The free electrons' plasma energy is 4.20 eV (4.2 across c and 4.1 along c). The mean ε₁ first rises through zero at 0.68 eV, but with an ε₂ of 15 that is too damped to count as a plasmon. The lowest zero that is sharp, or has little loss, is the plasmon at 13.84 eV.", "Up to 8 eV, the mean ε₂ of the transitions between bands has a local peak of 32 at 1.4 eV. It is already over 1 at 0.3 eV, the lowest energy that is looked at, so no onset is given. A clear window, in which it stays under 1 just above the plasmon, is looked for only where the plasmon lies under 5 eV.", "At 633 nm, depending on the polarisation, it reflects 54% across c and 57% along c, a contrast of 3 points.", "The absorption of a small sphere of it in water has no strong, clear peak between 0.5 and 5 eV, but rises to 65 μm² per μm³ by 5 eV. The sphere's plasmon needs ε₁ near −3.5 and a small ε₂.", "From 2.13 eV to 2.34 eV, ε₁ is negative for one polarisation and positive for another, and that is the widest of several such stretches. But to count as hyperbolic it has to be larger in size than ε₂ in both, and no such range is 0.05 eV wide. Within that stretch it comes nearest at 2.26 eV, where ε is 1.8 + 25i across c and −1.7 + 24i along c."]}, "run_times": {"this_property": ["r²SCAN single point with independent-particle optics (8 atoms, 392 k-points, 196-point k-mesh for the optics, 115 bands, k·p interpolation between the k-points): 80 s on 4 vCPUs (AMD EPYC)."]}}